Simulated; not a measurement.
{"formula": "SrO3", "space_group": "Aea2", "property": "second-order optical susceptibility", "method": {"name": "r²SCAN perturbation theory to third order, for the electrons at low frequency with the ions held", "program": "The DFT code, with our own scripts for the figures over directions", "known_error": "In our tests on 17 crystals with gaps over 1.5 eV in r²SCAN, a main entry was typically 15% from the one measured with infrared light and at worst 3 times it, in NaNO₂, and small entries were far rougher."}, "notes": ["The response has local fields but no excitons, and keeps r²SCAN's own gap, which is about 3.1 eV on its k-mesh, though a mesh can miss the band edges.", "d is half of χ⁽²⁾, in Voigt's notation with x, y and z along a, b and c. Symmetry, and Kleinman's at low frequency, gives the entries that aren't listed, and all change sign in the inverted crystal.", "A powder's d is Kurtz and Perry's root mean square over orientations, which ignores phase matching. The largest d is a size, without its sign.", "Miller's ratio is the powder's d over the cube of the mean linear susceptibility.", "The remaining notes are on the crystal's structure and ground state.", "The gap in r²SCAN is typically 20 to 30% too narrow, by our tests."], "values": {"powder_d_pm_per_V": 1.62, "largest_d_with_pump_and_harmonic_polarised_alike_pm_per_V": 3.45, "light_polarised_for_that_d": "along c", "d_pm_per_V": {"d33": -3.45, "d32": 1.69, "d31": 0.55}, "refractive_indices_for_light_polarised": {"along a": 1.686, "along b": 1.73, "along c": 1.654}, "miller_ratio_pm_per_V": 0.253}, "structure": {"cell": {"a": 5.862, "b": 6.533, "c": 5.952}, "sites": [["Sr", "4a", 0, 0, 0], ["O", "4a", 0, 0, 0.4729], ["O", "8b", 0.1199, 0.1432, 0.6168]], "relaxed_in": "r²SCAN", "starting_structure": "a calculated one, made by putting other elements into a structure from the Materials Project or the Crystallography Open Database and relaxing it with the learned potential PET-OMat"}, "ground_state": {"method": "r²SCAN", "program": "dft", "energy_above_hull_meV_per_atom": 71, "magnetic_order": "none"}, "run_times": {"this_property": ["r²SCAN DFPT Raman tensors and χ⁽²⁾ with their ground state (8 atoms, 100 k-points, further k-points of its own for the field's response): 17 s on 16 vCPUs (AMD EPYC)."]}}